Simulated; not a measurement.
{"formula": "CaYTi2O6", "space_group": "Pc", "property": "magnetic ordering temperature, exchange couplings and magnons", "method": {"name": "r²SCAN+U (U = 1.4 eV on Ti) fit to collinear orders' energies, with a classical Monte Carlo", "program": "The DFT code and UppASD 6.0.2", "known_error": "On oxides and fluorides with a U it was mostly too low, and came within a quarter of the measured ordering temperature for 7 of 9 in our first test but only 1 of 11 in a second, where it gave 0.1 to 2 times the measured one, and it was far too high for a ferromagnetic iodide."}, "notes": ["The couplings are from the energies of collinear orders, with the relaxed crystal held. 21 runs were made, in cells of up to 40 atoms. The k-meshes have 45 to 90 points.", "The Curie–Weiss temperature is much rougher than an ordering temperature, and can have the wrong sign where couplings compete.", "A coupling's neighbours are the number of such pairs that an atom of its first site has, on average.", "With the same couplings, quantum spins S would have mean-field and Curie–Weiss temperatures (S + 1)/S times as large as these classical ones.", "With a U the couplings and magnons may still be too strong. Classical spins order too low, which can hide that in the temperature.", "An element's sites are numbered as they come in the structure.", "The remaining notes are on the crystal's structure and ground state.", "r²SCAN+U can choose the wrong magnetic order, or give one to a crystal that really has none.", "A U can give moments to a compound with one d electron that really has none, as it does the metal SrVO₃, and VO₂, whose ions really pair.", "With a U, an order of the d orbitals can distort a crystal far more than it really does."], "caution": "Some of these results are doubtful; see the notes after them.", "structure": {"cell": {"a": 5.351, "b": 5.531, "c": 9.344, "beta": 124.41}, "sites": [["Ca", "2a", 0, 0.1986, 0], ["Y", "2a", 0.4732, 0.3139, 0.4991], ["Ti", "2a", 0.2382, 0.2454, 0.7498], ["Ti", "2a", 0.7368, 0.2457, 0.2486], ["O", "2a", 0.1107, 0.0489, 0.3051], ["O", "2a", 0.3872, 0.4652, 0.1973], ["O", "2a", 0.4917, 0.0532, 0.6948], ["O", "2a", 0.5712, 0.2847, 0.9922], ["O", "2a", 0.8877, 0.2179, 0.506], ["O", "2a", 0.9934, 0.4589, 0.7978]], "relaxed_in": "r²SCAN+U (U = 1.4 eV on Ti)", "starting_structure": "a calculated one from the Materials Project"}, "values": {"curie_temperature_K": 19, "mean_field_temperature_K": 24, "curie_weiss_temperature_K": 24, "model_keeps_the_order": true, "magnon_bandwidth_meV": 18, "spin_wave_stiffness_meV_Å2": 67, "exchange_stiffness_pJ_per_m": 0.24, "mean_spins_with_what_they_induce_μB": {"Ti2": 1.0}, "chief_couplings": [{"pair": "Ti2–Ti2", "distance_Å": 5.41, "neighbours": 2, "J_meV": 0.17}, {"pair": "Ti2–Ti2", "distance_Å": 5.45, "neighbours": 2, "J_meV": 0.72}, {"pair": "Ti2–Ti2", "distance_Å": 5.45, "neighbours": 2, "J_meV": 0.63}, {"pair": "Ti2–Ti2", "distance_Å": 5.49, "neighbours": 2, "J_meV": 0.73}, {"pair": "Ti2–Ti2", "distance_Å": 5.53, "neighbours": 2, "J_meV": 0.33}, {"pair": "Ti2–Ti2", "distance_Å": 7.7, "neighbours": 2, "J_meV": 0.28}, {"pair": "Ti2–Ti2", "distance_Å": 7.7, "neighbours": 2, "J_meV": 0.25}]}, "ground_state": {"method": "r²SCAN+U", "program": "dft", "energy_above_hull_meV_per_atom": 1, "magnetic_order": "ferromagnetic"}, "notes_on_the_results": {"notes": ["They are fitted to E = −Σ J e·e over pairs of unit vectors, so a positive J favours parallel spins. There are 9 couplings, out to 9.3 Å, which take in those of longer bonds. Of the couplings, 2 are too small to tell from none, and taken as none. The fit has no separate term for 4 bonds within that reach, the shortest at 7.70 Å, so their couplings are either missing or taken in by others. The fit misses the energies by 0.07 meV per spin, where those energies span 4.6 meV per spin. So large a misfit could hide weak couplings that matter, so the results are rough.", "All of one atom's couplings add up to: Ti2 +6.22 meV.", "In the model this order is stable against every small turn, so no spiral, canting or other order lies lower.", "The magnons are from linear spin-wave theory without anisotropy. Their stiffness is the geometric mean of three principal values that run from 43 to 100 meV Å².", "The remaining notes are on the crystal's structure and ground state.", "The crystal's relaxation began in space group Pmn2_1 with 20 atoms in the primitive cell, and didn't keep that symmetry."]}, "run_times": {"this_property": ["r²SCAN+U single point, 21 runs (spin-polarised): from 14 s (20 atoms, 90 k-points) to 78 s (40 atoms, 50 k-points) on 16 vCPUs (AMD EPYC), summing to 18 min.", "UppASD, classical Heisenberg Monte Carlo temperature scan with the model's ground state and spin waves (2 spins and 14 couplings per cell, supercells of some thousands of spins): 25 s on 16 vCPUs (AMD EPYC).", "Together these used 5.0 vCPU-hours."]}}